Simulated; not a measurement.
{"formula": "TiNb5Ir2", "space_group": "P-4m2", "property": "surface energy and work function", "of": {"face": "(0 0 1)", "termination": "half a plane of Ti, with Nb2Ir at 1.27 Å beneath it as cut"}, "method": {"name": "r²SCAN on a slab", "program": "dft", "known_error": "In our r²SCAN tests, work functions were 0.2 eV too low on average and up to 0.7 (37 faces of 16 crystals), and five elements' mean surface energies within 21% of measurement; compounds' are untested."}, "notes": ["The surface stress is rough: in our test on one face of a metal, it went from 0.8 to 1.9 N/m with the mesh and the thickness.", "The cut leaves half of one plane on each side, and a face that ends in a whole plane can have very different values.", "The cut breaks 19.0 Ti–Nb (2.55 to 3.13 Å), 15.2 Nb–Ir (2.84 Å), 15.2 Nb–Nb (3.10 Å) and 7.6 Ti–Ir (2.87 Å) bonds per nm², for the two new faces together.", "The slab is bare and stoichiometric. A learned potential (PET-OMat) chose its cut and starting positions, from which r²SCAN relaxed it. A reconstruction may have been missed, and no other thickness was tried.", "The values leave out spin–orbit coupling."], "structure": {"cell": {"a": 5.129, "c": 5.108}, "sites": [["Ti", "1a", 0, 0, 0], ["Nb", "1d", 0, 0, 0.5], ["Nb", "4k", 0.2494, 0.5, 0.2464], ["Ir", "2g", 0, 0.5, 0.7494]], "relaxed_in": "r²SCAN", "starting_structure": "a calculated one from the Open Quantum Materials Database", "slab": {"atoms": 48, "thickness_A": 15.3, "surface_cell": {"a": 7.25, "b": 7.25, "gamma": 90.0}}}, "values": {"surface_energy_J_per_m2": 2.71, "work_function_eV": 4.02, "tensile_surface_stress_averaged_over_directions_N_per_m": 2.8, "outer_atoms_move_out_from_slab_middle_A": {"Ti": -0.15}}, "ground_state": {"method": "r²SCAN", "program": "dft", "energy_above_hull_meV_per_atom": 0, "magnetic_order": "none"}, "notes_on_the_results": {"notes": ["Another cut of this face gives 2.67 J/m², as the mean of its two sides."]}, "run_times": {"this_property": ["The learned potential PET-OMat, first guess at the structure, which DFT may not use (8 atoms): 11 s on 4 vCPUs (AMD EPYC).", "The learned potential PET-OMat, screening and relaxations of candidate slabs, 3 runs (at most 112 atoms): from 40 s (1 face) to 2.3 min (12 faces) on 16 vCPUs, summing to 3.7 min.", "r²SCAN relaxation in a fixed cell, 6 runs (cell with vacuum): from 43 s (48 atoms, 25 k-points, 6 steps) to 4.6 min (48 atoms, 24 k-points, 7 steps) on 16 vCPUs, summing to 12 min.", "r²SCAN single point, 8 runs: from 35 s (16 atoms, 832 k-points) to 2.6 min (24 atoms, 88 k-points, cell with vacuum) on 16 vCPUs, summing to 12 min.", "r²SCAN single point, 3 runs (8 atoms): from 37 s (1,573 k-points) to 60 s (1,584 k-points) on 4 vCPUs, summing to 2.6 min.", "Together these used 7.7 vCPU-hours.", "These runs were for 6 cuts of its faces together."]}}